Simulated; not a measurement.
{"formula": "Sr2MnMoO6", "space_group": "I4/m", "property": "phonon spectrum", "method": {"name": "harmonic phonons by finite displacements in r²SCAN+U", "program": "The DFT code for the forces and phonopy 4.13 for the dynamical matrices, with our own scripts for the force constants, their interpolation and the sums", "known_error": "In our tests of r²SCAN on magnetic insulators, mostly with a U, the highest optical frequency at Γ, without any longitudinal shift, was typically 1% from the measured one and at worst 35% (17 crystals), and the entropy, which lacks the spins' part, up to 22% too low (4). Those tests had phonopy's usual interpolation, and not this one, which hasn't been tested against measurement. It's least sure for the softest sound waves, which it can make too stiff or too soft, and so for the displacements, above all in layers, chains or molecules."}, "notes": ["The force constants are from frozen waves at 8 distinct wavevectors, on a superlattice that is at least 10 Å across.", "Its magnetic state has less symmetry than its space group, as has any distortion that comes with it, which can split modes, and where it makes two kinds of one named point, the softer is listed.", "The LO–TO splitting is from Born charges and ε∞ found by perturbation theory with PBEsol+U, on the crystal as relaxed in PBEsol+U, with a U of 3.9 eV on Mn and 4.38 eV on Mo, so the longitudinal modes and the highest frequency are less sure than the rest.", "The sums over the modes are given whether or not the crystal survives to each temperature, and leave out anharmonicity, thermal expansion and the spins' part.", "An instability between the calculated wavevectors could be missed, as could a weak one to a uniform strain.", "The Debye temperature is that of a Debye spectrum with the same mean frequency, and can lie far from the usual one, which rests on the sound waves.", "Wavevectors q are in the reciprocal axes of the conventional cell.", "The remaining notes are on the crystal's structure and ground state.", "The gap in r²SCAN+U may be too narrow, but a U on Mo or W can also open a gap in a crystal that is really a metal.", "r²SCAN+U can choose the wrong magnetic order, or give one to a crystal that really has none."], "caution": "The crystal's structure or ground state is in some doubt; see the notes after the results.", "structure": {"cell": {"a": 5.489, "c": 8.206}, "sites": [["Sr", "4d", 0, 0.5, 0.25], ["Mn", "2a", 0, 0, 0], ["Mo", "2b", 0, 0, 0.5], ["O", "4e", 0, 0, 0.2695], ["O", "8h", 0.2008, 0.2904, 0]], "relaxed_in": "r²SCAN+U (U = 1.7 eV on Mn and 2.7 eV on Mo)", "starting_structure": "a calculated one from the Materials Project"}, "values": {"has_imaginary_modes": false, "highest_frequency_cm-1": 779, "optical_frequencies_at_gamma_cm-1": [63, 77, 139, 141, 143, 144, 145, 162, 170, 181, 222, 231, 281, 283, 314, 338, 359, 382, 384, 401, 418, 530, 549, 553, 561, 602, 754], "frequencies_at_zone_boundary_cm-1": {"q = (1/2, 1/2, 0)": [50, 89, 94, 112, 113, 139, 144, 158, 165, 179, 197, 214, 242, 245, 277, 290, 292, 304, 318, 325, 373, 424, 430, 479, 535, 548, 556, 600, 625, 777], "q = (1/2, 0, 1/2)": [76, 96, 98, 105, 112, 120, 153, 167, 170, 174, 203, 226, 227, 239, 261, 275, 309, 317, 335, 372, 372, 377, 424, 435, 476, 538, 596, 605, 700, 759], "q = (0, 0, 1)": [89, 92, 98, 104, 105, 135, 139, 151, 187, 207, 220, 228, 234, 235, 237, 295, 321, 323, 338, 346, 370, 388, 418, 442, 541, 550, 550, 633, 660, 756]}, "dispersion_cm-1": {"(ζ, 0, 0)": {"ζ = 0": [0, 0, 0, 63, 77, 139, 142, 143, 145, 158, 162, 175, 222, 231, 244, 283, 298, 336, 338, 365, 384, 401, 405, 418, 530, 549, 560, 602, 646, 754], "ζ = 1/2*": [81, 88, 103, 109, 121, 128, 148, 166, 178, 179, 189, 221, 232, 247, 262, 284, 288, 301, 344, 361, 361, 406, 427, 436, 487, 543, 604, 611, 672, 776], "ζ = 1": [89, 92, 98, 104, 105, 135, 139, 151, 187, 207, 220, 228, 234, 235, 237, 295, 321, 323, 338, 346, 370, 388, 418, 442, 541, 550, 550, 633, 660, 756]}, "(ζ, ζ, 0)": {"ζ = 0": [0, 0, 0, 63, 77, 139, 142, 143, 145, 158, 162, 170, 222, 231, 244, 281, 283, 338, 340, 380, 384, 399, 401, 418, 530, 549, 555, 602, 653, 754], "ζ = 1/4*": [43, 81, 95, 114, 124, 127, 128, 139, 161, 164, 178, 193, 232, 245, 265, 274, 279, 318, 337, 348, 386, 416, 424, 434, 529, 543, 554, 603, 659, 771], "ζ = 1/2": [50, 89, 94, 112, 113, 139, 144, 158, 165, 179, 197, 214, 242, 245, 277, 290, 292, 304, 318, 325, 373, 424, 430, 479, 535, 548, 556, 600, 625, 777]}, "(0, 0, ζ)": {"ζ = 0": [0, 0, 0, 63, 77, 139, 141, 143, 144, 145, 170, 178, 181, 222, 281, 281, 285, 314, 359, 382, 384, 401, 418, 437, 530, 549, 553, 561, 750, 754], "ζ = 1/2*": [59, 62, 116, 118, 119, 121, 140, 141, 156, 160, 184, 218, 221, 221, 246, 288, 292, 318, 357, 362, 389, 391, 429, 431, 545, 548, 557, 571, 722, 760], "ζ = 1": [89, 92, 98, 104, 105, 135, 139, 151, 187, 207, 220, 228, 234, 235, 237, 295, 321, 323, 338, 346, 370, 388, 418, 442, 541, 550, 550, 633, 660, 756]}}, "density_of_states": {"bin_width_cm-1": 40, "percent_of_modes": [0, 3, 13, 9, 10, 9, 6, 8, 7, 7, 5, 3, 3, 4, 5, 2, 1, 2, 2, 2]}, "mean_frequency_cm-1": 310, "mean_frequency_by_element_cm-1": {"Sr": 128, "Mn": 277, "Mo": 253, "O": 386}, "debye_temperature_of_the_mean_frequency_K": 595, "widest_gap_cm-1": 0, "zero_point_energy_meV_per_atom": 57.7, "vibrational_free_energy_meV_per_atom": {"50 K": 57, "100 K": 56, "200 K": 45, "298 K": 25, "600 K": -71, "1000 K": -256}, "vibrational_entropy_J_per_K_mol_atoms": {"50 K": 1.5, "100 K": 5.9, "200 K": 15.0, "298 K": 22.4, "600 K": 37.9, "1000 K": 50.2}, "isochoric_heat_capacity_J_per_K_mol_atoms": {"50 K": 3.6, "100 K": 9.5, "200 K": 16.8, "298 K": 20.2, "600 K": 23.5, "1000 K": 24.4}, "isochoric_specific_heat_at_298_K_J_per_g_K": 0.478, "mean_on_site_force_constant_N_per_m": {"Sr": 101, "Mn": 289, "Mo": 468, "O": 172}, "rms_displacement_along_one_axis_at_298_K_Å": {"Sr": 0.086, "Mn": 0.061, "Mo": 0.058, "O": 0.095}, "rms_displacement_along_one_axis_at_0_K_Å": {"Sr": 0.041, "Mn": 0.037, "Mo": 0.031, "O": 0.061}, "rms_displacement_by_axis_at_298_K_Å": {"Sr": {"c": 0.091, "perpendicular to c": 0.083}, "Mn": {"c": 0.07, "perpendicular to c": 0.056}, "Mo": {"c": 0.057, "perpendicular to c": 0.058}, "O": {"c": 0.099, "perpendicular to c": 0.093}}}, "ground_state": {"method": "r²SCAN+U", "program": "dft", "energy_above_hull_meV_per_atom": 21, "magnetic_order": "antiferromagnetic"}, "notes_on_the_results": {"notes": ["For the interpolation, each force constant, apart from the dipoles' part, which is summed by Ewald's method, is shared among its pair's periodic images, with weights that fall as the seventh power of their distance, and the shares are then adjusted to meet Born and Huang's conditions of rotational invariance and zero stress. That leaves the modes at the superlattice's own wavevectors as they were calculated.", "The optical frequencies at Γ are without the shift of the longitudinal modes, which takes none above the highest.", "The zone's boundary is listed only where a wave doubles the cell. The softest mode there has 67% of its kinetic energy on O and 33% on Sr. O moves furthest.", "The spectrum has no gap wider than 6 cm⁻¹.", "The forces are those of its calculated antiferromagnetic order at 0 K.", "The dispersion's lines are in the reciprocal axes of the conventional cell, and run from Γ up to the wave that doubles the primitive cell. A point with * is interpolated, which is least sure for the lowest branches, and can make a real mode imaginary, or an imaginary one real. At ζ = 0 the longitudinal modes have their shift for that direction. The moments make some equivalent directions unlike. Each line is only one of those, and its indices don't say which.", "The remaining notes are on the crystal's structure and ground state.", "Started from a learned potential's guess instead, DFT relaxes the crystal into another form, with space group I4/m and 12.82 Å³ per atom, which is 17 meV per atom lower.", "The crystal lies 21 meV per atom above another structure of this formula, a measured one (COD 1532956) in space group P2_1/c."]}, "run_times": {"this_property": ["r²SCAN+U single point, 151 runs (spin-polarised): from 42 s (20 atoms, 256 k-points) to 4.4 min (40 atoms, 128 k-points) on 16 vCPUs (AMD EPYC), summing to 4.5 h.", "PBEsol+U single point, 4 runs (20 atoms, spin-polarised): from 11 s to 18 s (both of those: 36 k-points) on 4 vCPUs (AMD EPYC), summing to 54 s.", "PBEsol+U single point (20 atoms, 192 k-points, spin-polarised): 17 s on 16 vCPUs (AMD EPYC).", "PBEsol+U search for the lowest filling of the orbitals, 2 runs (20 atoms, 12 k-points, spin-polarised, light settings): 11 to 34 s each on 4 vCPUs (AMD EPYC).", "PBEsol+U relaxation, 2 runs (20 atoms, spin-polarised): 28 s (150 k-points, 2 steps) and 33 s (80 k-points, 9 steps) on 16 vCPUs (AMD EPYC).", "PBEsol+U single point with band energies, 2 runs (20 atoms, 150 k-points, spin-polarised): 28 s (bands at 67 k-points) and 61 s (bands at 276 k-points) on 16 vCPUs (AMD EPYC).", "PBEsol+U DFPT permittivity and Born charges with their ground state (20 atoms, 150 k-points, 600-point k-mesh for the field's response in a reduced basis, spin-polarised): 7.3 min on 32 vCPUs (AMD EPYC).", "phonopy, phonon spectrum and thermal properties from given force constants (10 atoms): 4 s on 4 vCPUs (AMD EPYC).", "phonopy, phonon spectrum and thermal properties from given force constants (10 atoms): 66 s on 1 vCPU (Intel Xeon).", "phonopy, phonon density of states from given force constants (10 atoms): 28 s on 1 vCPU (Intel Xeon).", "phonopy, phonon dispersion from given force constants (10 atoms): 1 s on 1 vCPU (Intel Xeon).", "Together these used 76 vCPU-hours."]}}